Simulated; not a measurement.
{"formula": "KPt2S3", "space_group": "R-3m", "property": "point defect", "of": {"defect": "K vacancy"}, "method": {"name": "HSE06 supercell at one k-point, with the atoms held where r²SCAN left them after a search in PBEsol, and corrected for its size", "program": "VASP 6.6.1, with our DFT code for the band gap and the permittivities, and pydefect 0.10.1 for the correction"}, "notes": ["Charges from +3 to −1 were calculated, in a supercell of 48 atoms whose images lie 10.4 Å apart. There, at one mean-value k-point, away from Γ, VASP relaxed ten defect structures with PBEsol, and then, with r²SCAN, the best at each charge that the defect held. A relaxation stops, often at its first step in the second functional, once it is predicted to gain under 4 meV more in the first or 8 meV in the second, and that gain is counted. One that runs out of steps may have up to 50 meV left. The size correction (after Kumagai and Oba) uses a static permittivity of 5.4 to 13.2 by axis.", "This method has missed carriers that trap themselves on low-spin Co in its oxides, so it may miss one on Pt here, and a level near a band edge may in truth be deeper.", "The remaining notes are on the crystal's structure and ground state.", "The gap in r²SCAN is typically 20 to 30% too narrow, by our tests."], "caution": "Some of these results are doubtful; see the notes after them.", "values": {"host_band_gap_eV": 2.12, "stable_charges": [0, -1], "further_charges_may_be_stable": true, "transition_levels": [{"charges": "0/-1", "above_valence_band_eV": null, "below_conduction_band_eV": null}]}, "structure": {"cell": {"a": 7.087, "c": 19.208}, "sites": [["K", "6c", 0, 0, 0.194], ["Pt", "3a", 0, 0, 0], ["Pt", "9e", 0.5, 0, 0], ["S", "18h", 0.1704, 0.8296, 0.0613]], "relaxed_in": "r²SCAN", "starting_structure": "a measured one from the Crystallography Open Database"}, "ground_state": {"method": "r²SCAN", "program": "our DFT code", "energy_above_hull_meV_per_atom": 0, "magnetic_order": "none"}, "notes_on_the_results": {"notes": ["VASP then ran HSE06 on three of the defect's structures and on the perfect cell, with the atoms held. Those are the states that were stable in r²SCAN or might become so, and the hybrid hasn't tested any other charge. The valence-band top is the perfect cell's highest level, moved by r²SCAN's step from its k-point to the true top, and the gap of 2.1 eV is HSE06's by our DFT code. These values leave out spin–orbit coupling, which narrows the ground state's gap by 0.10 eV.", "A carrier is widely spread in the hybrid. In so small a cell its exchange with itself and the size correction then make its level too deep, so that isn't settled. In our tests such acceptors came out 0.15 to 0.35 eV deeper than measured.", "A charge of +1 isn't counted, since its last carriers may belong to the host, and stay near the defect only in so small a cell. But it may be a real state of the defect.", "As the Fermi level rises through the gap, the defect's charge seems to go from +1 to 0, then −1. (+1/0) isn't settled, and came out 0.08 eV above the valence-band top and 2.04 eV below the conduction-band bottom. (0/−1) isn't settled, and came out 0.38 eV above the valence-band top and 1.73 eV below the conduction-band bottom.", "Counting from the valence-band top, the study from r²SCAN's energies, in the same gap, has (0/−1) at 0.19 eV. Not all of that study's levels are settled.", "At a charge of +1, its 9 nearest S (at first 3.30 to 3.85 Å away) move by under 0.05 Å on average, and its 4 nearest Pt (at first 3.37 to 3.73 Å away) move about 0.05 Å outwards. At a charge of 0, with one unpaired electron, its 9 nearest S (at first 3.30 to 3.85 Å away) move by under 0.05 Å on average, and its 4 nearest Pt (at first 3.37 to 3.73 Å away) move about 0.05 Å outwards. At a charge of −1, its 9 nearest S (at first 3.30 to 3.85 Å away) move by under 0.05 Å on average, and its 4 nearest Pt (at first 3.37 to 3.73 Å away) move about 0.05 Å outwards.", "At a charge of 0 a carrier has a wide orbital, which in so small a cell gains up to 0.12 eV too much by exchange with itself, so it may be bound that much less."], "on_the_method": {"known_error": "This sort of defect wasn't checked systematically, but donors' levels deeper than 0.1 eV were 0.3 eV from measured ones on average, and anion vacancies' 0.5 eV."}}, "run_times": {"this_property": ["Our DFT code, r²SCAN single point (12 atoms, 50 k-points): 4 s on 4 vCPUs (Intel Xeon 6975P-C).", "Our DFT code, HSE06 single point (12 atoms, 4×4×4 k-mesh): 22 s on 16 vCPUs (AMD EPYC).", "Our DFT code, r²SCAN single point with band energies (12 atoms, 4×4×4 k-mesh, bands at 4 k-points): 9 s on 4 vCPUs (Intel Xeon).", "Our DFT code, r²SCAN DFPT Γ-point phonons, permittivity and Born charges with their ground state (12 atoms, 108 k-points, further k-points of its own for the field's response): 56 s on 16 vCPUs (AMD EPYC).", "pydefect, finite-size charge corrections, 12 runs: 1 to 3 s each on 4 vCPUs (AMD EPYC), summing to 23 s.", "Its runs, timed or not, include those on the perfect crystal, and the semilocal search for the defect's structures."]}}